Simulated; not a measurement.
{"formula": "MnNi6Rh5", "space_group": "Immm", "property": "magnetocrystalline anisotropy and orbital moments", "method": {"name": "r²SCAN with spin–orbit coupling, in the projected form, by second variation, summed by tetrahedra", "program": "dft", "known_error": "On 20 ferromagnetic metals in our tests, given their measured structures and orders, it had the measured easy direction for 16 and the anisotropy constant within a factor of two for 10, but another order can reverse its sign. r²SCAN has no unique form for spins that can tilt. On 60 random magnets with small cells, in the DFT code but with smearing, older PAW data and coarser k-meshes, the spin–orbit part in its multicollinear form, which we trust less, differed from the projected form's by a median of 21%, and had the other sign for 6. In the projected form, second variation came within 10% of self-consistent runs for 56 of the 58 of those that had both."}, "notes": ["The anisotropy field is 2K/M, the magnetic hardness is √(K/μ₀M²), and the bound on the energy product is for a coercivity as large as that field.", "The anisotropy is for 0 K, and includes the dipolar energy. We haven't tested the orbital moments against measurements.", "An element's sites are numbered as they come in the structure.", "The remaining notes are on the crystal's structure and ground state.", "r²SCAN can give a metal moments that are too large, or that the real one lacks, and can choose the wrong order."], "caution": "The crystal's structure or ground state is in some doubt; see the notes after the results.", "structure": {"cell": {"a": 3.692, "b": 7.295, "c": 11.057}, "sites": [["Mn", "2a", 0, 0, 0], ["Ni", "4h", 0, 0.2475, 0.5], ["Ni", "8l", 0, 0.2507, 0.1657], ["Rh", "2d", 0.5, 0, 0.5], ["Rh", "4i", 0, 0, 0.3311], ["Rh", "4j", 0.5, 0, 0.1645]], "relaxed_in": "r²SCAN", "starting_structure": "a calculated one from the Alexandria database"}, "values": {"anisotropy_constant_MJ_per_m3": 1.76, "anisotropy_energy_meV_per_magnetic_atom": 0.23, "easy_axis": "b", "hard_axis": "c", "direction_is_clear_of_the_k_point_error": true, "anisotropy_field_T": 4.1, "magnetic_hardness_parameter": 1.38, "bound_on_the_energy_product_kJ_per_m3": 230, "spin_magnetisation_T": 1.08, "orbital_moments_μB": {"spins along b": {"Mn": 0.022, "Ni1": 0.062, "Ni2": 0.065, "Rh1": 0.074, "Rh2": 0.08, "Rh3": 0.052}, "spins along a": {"Mn": 0.019, "Ni1": 0.052, "Ni2": 0.054, "Rh1": 0.081, "Rh2": 0.079, "Rh3": 0.065}}}, "ground_state": {"method": "r²SCAN", "program": "dft", "energy_above_hull_meV_per_atom": 48, "magnetic_order": "ferromagnetic"}, "notes_on_the_results": {"notes": ["Spin–orbit coupling is added to the collinear state by second variation. In r²SCAN the spin moments within atomic spheres are Mn 3.75, Ni1 0.99, Ni2 0.97, Rh1 1.05, Rh2 0.96, Rh3 0.83 μB. The magnetic atoms are taken to be those of Mn, Ni1 and Ni2.", "The easiest direction is b. Spins along a cost 0.234 meV per magnetic atom more, and along c, the hardest, 0.363. The barrier between the first two is K = 1.76 MJ/m³, to within about 0.07 from the k-points and how they are summed.", "In meV per magnetic atom, the energy along a less that along b is made of +0.236 from spin–orbit coupling in second variation with smearing, +0.000 from removing the smearing and −0.002 from the dipolar fields between the atoms (without a sample's shape). Half the change in each element's spin–orbit energy is Mn +0.001, Ni −0.232, Rh +0.461. That splits what two elements cause together equally between them, and would add up to the first part if second order were exact.", "Orbital moments are means over a site's atoms, projected on orthogonalised (Löwdin) atomic orbitals, in second variation, and positive where parallel to the atom's spin.", "The dipolar part is summed over the spin density of the run without spin–orbit coupling. It leaves out each atom's field on itself, taking an atom to be all the points that lie nearest to it.", "In its projected form, r²SCAN sees the spin density only along the direction that is being tested, so a tilt of the spins away from that direction has no exchange field.", "The finest k-mesh has 3,000 points. The directions' energies are summed on it by tetrahedra, which have no smearing but converge more slowly with the k-mesh. The density, the spin and orbital moments and the elements' shares have a Gaussian smearing of 0.1 eV. The PAW data and the cutoff, of 528 eV, are the defaults of the DFT code.", "The remaining notes are on the crystal's structure and ground state.", "The ground state leaves out spin–orbit coupling, which is strong on Rh, and can change or remove the moments, and with them the order and any gap."]}, "run_times": {"this_property": ["r²SCAN single point (12 atoms, 375 k-points, spin-polarised): 38 s on 8 vCPUs (Intel Xeon).", "NumPy and SciPy, dipolar sum over the spin density: 6 s on 8 vCPUs (Intel Xeon).", "r²SCAN single point with force-theorem magnetic anisotropy, continued from the converged state (12 atoms, 375 k-points, 3,000-point k-mesh for the non-self-consistent bands, spin-polarised): 6.1 min on 8 vCPUs (Intel Xeon).", "Together these used 54 vCPU-minutes."]}}